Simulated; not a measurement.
{"film": "amorphous In–Ga–Zn oxide (In:Ga:Zn = 3:2:1)", "defect": "one added H", "method": "Plane-wave PAW DFT in VASP 6.6.1, with the potentials In_d, Ga_d_GW, Zn, O and H, at 450 eV, in a periodic amorphous cell of about 72 metal atoms, made self-consistent at the one k-point (¼, ¼, ¼). Each run begins with a rough one in PBEsol, which in a charged cell gives a BRMIX warning, as it starts from neutral atoms. Every run is a single point at a structure that r²SCAN relaxed in our DFT code, in a cell that a learned potential had quenched. A defect's structure is a minimum from a search about one site. It needn't be the lowest there, nor its charge the stable one. The cell has one defect for about 100 O, and a uniform background cancels any charge. Its O are matched to the perfect film's by the least movement, which also names any vacant site, and a distance from the defect is from the nearest of that site and its H. r²SCAN and LAK are meta-GGAs, and HSE06 is a screened hybrid. A shift is a core electron's binding energy, as XPS sees it, less its element's mean in the perfect cell. An initial-state shift has no hole, and is that of the depth of r²SCAN's 1s level, for the metals too. A shift with the hole comes from the cost in total energy of taking an electron from one atom's O 1s, In 3d, Ga 2p or Zn 2p shell and out of the cell, while the valence electrons relax, without spin, and the atoms and the other core electrons are held. That cost less the 1s level's depth is set against its mean over eight O, or two atoms of that metal, drawn at random from the perfect cell, and the difference is added to the initial-state shift. A defect's cell is aligned with the perfect one on the levels of the half of the atoms that lie furthest from the defect. The atoms described are any hydroxyl's O, the nearest metal to any H on metal and, where electrons are trapped, the nearby metal or pair of metals whose spheres gain most s electrons in r²SCAN. Beside an H, those must also match the metals that hold the electrons in our DFT code. If that leaves no O or no metal, the most changed one is added, which is that within 4 Å whose 1s level the defect moves most, up or down. In, Ga and Zn count as bonded to O within 2.65, 2.35 and 2.5 Å, and to H within 2.45, 2.2 and 2.25, and H to O within 1.3.", "film's_making": "The film is modelled by 8 cubic, periodic and stoichiometric cells of 174 atoms, with no surface and no hydrogen of their own. A learned potential cooled each from a melt, at 10 K/ps from 1,900 to 700 K, at no pressure. r²SCAN relaxed the cells to zero pressure, though a cube keeps a shear stress of about 1 GPa, and aged them: it put a vacancy (neutral, and +2) or a proton at each O, or a hydride beside each metal atom, relaxed, undid that and relaxed again, and kept any form that was over 0.04 eV lower with no O–O or metal–metal bond. A wider search can still find lower ones. A sputtered or ALD film isn't made so, and its structure may differ.", "known_errors": "An initial-state shift can have the wrong sign beside a defect: in our first 450 or so defects, r²SCAN's hole added 0.4 to 1.0 eV at a hydroxyl, and took 0.3 to 1.0 eV from a metal with trapped electrons, 0.2 ± 0.1 from a hydride's metal and 0.1 ± 0.2 from an O beside a vacancy. Beside a charged defect that was alone, with no free carriers, the shifts would be roughly 0.2 eV higher for each positive charge and lower for each negative one, which can be 100% of them, and that isn't added. The few drawn atoms leave the zero of the shifts with a hole unsure by about 0.04 eV, or 8% of a shift of 0.5 eV. In five defects' cells, a cutoff of 600 eV or four k-points moved r²SCAN's shifts by at most 0.01 eV, or 2% of their mean size. Between gases, such shifts were within about 5% of those of PySCF with all electrons, though each metal had only two or three gases. No larger cell was tried, and no second code has repeated a film.", "lab_check": "Against hydroxyls' measured O 1s shifts in eight crystalline hydroxides and oxyhydroxides, r²SCAN's were 14% (0.16 eV) off on average, mostly too small, which passes our bar of 25%. LAK's and HSE06's were 12% off. In amorphous InGaZnO₄, ZnGa₂O₄ and ZnAl₂O₄, seven separations of O 1s from a metal's line, less the same in that metal's own oxide, were 92% (0.23 eV) off in r²SCAN, which misses that bar, though the sources themselves scatter by 0.1 to 0.3 eV. The shifts of metal–metal bonds in GaSe and InSe had the right sign and were 33% too small, but are too few for a test. No shift at a vacancy or a hydride was checked.", "series": "XPS shifts: added H atoms in amorphous In–Ga–Zn oxide (In:Ga:Zn = 3:2:1)", "cell": {"name": "cell 3, site 141", "atoms_with_no_defect": "In36 Ga24 Zn12 O102", "side_Å": 12.99, "film's_density_g/cm³": 6.15}, "charge": "−1", "hydrogen_is": "a hydroxyl", "atoms_within_4_Å_of_the_defect_or_described_below,_by_their_numbers_in_this_cell,_xyz_in_Å": "H 174: 0.00 0.00 0.00; O 149: -0.16 0.86 0.44; O 146: 0.55 -1.11 -1.32; O 141: -2.07 -0.65 -1.19; Ga 49: 2.25 -0.80 -0.65; O 148: 2.12 -0.76 1.23; Ga 58: 0.11 2.46 -0.81; Ga 53: -0.77 -0.40 -2.48; In 18: 1.32 1.40 1.97; In 16: -2.36 1.06 0.95; O 97: -0.47 1.43 -2.36; In 26: -1.66 -2.36 0.02; O 136: 0.10 -2.79 1.09; O 160: -2.50 -1.10 1.56; O 152: 0.38 -0.13 3.13; Ga 57: 0.70 -1.86 2.59; O 96: -1.63 2.83 -0.27; O 140: 1.31 3.10 0.50; O 122: 3.09 0.71 -1.32; Zn 62: 0.92 -3.05 -1.75; O 92: 2.87 -2.43 -1.27; In 28: -4.99 2.37 0.45", "about_this_form": ["In r²SCAN this form's highest filled level lies over the conduction edge or within 0.3 eV of it, so in a larger cell the band may take its electrons.", "Its H is bonded as at charge +1, and metals nearby trap the two further electrons. Except in Ga-rich films with no In, such forms nearly always lie over their site's form at +1 in HSE06, even with the Fermi level at the conduction edge.", "The film doesn't go back once this defect is undone, so its changes include a lasting rearrangement."], "atoms": [{"line": "O 1s of atom 149", "is": "a hydroxyl's O", "neighbours_(and_how_many_O_each_metal_has)": "Ga at 2.04 Å (5 O), In at 2.19 Å (6 O), In at 2.27 Å (4 O); H at 0.983 Å", "from_the_defect_Å": 0.98, "in_the_perfect_film": "Ga at 1.91 Å (5 O), In at 2.08 Å (5 O), In at 2.12 Å (6 O)", "moved_from_there_Å": 0.21, "initial-state_shift_in_r²SCAN_eV": 1.2, "of_which_the_change_from_the_perfect_film_eV": 1.28, "shift_with_the_hole_eV": {"r²SCAN": 1.71, "LAK": 1.85, "HSE06": 1.73}}, {"line": "In 3d of atom 16", "is": "a metal with a share of the trapped electrons", "neighbours": "O at 2.19, 2.25, 2.27 and 2.27 Å; nearest metal In at 2.98 Å", "from_the_defect_Å": 2.76, "in_the_perfect_film": "O at 2.12, 2.12, 2.19, 2.22, 2.24 and 2.49 Å; nearest metal Ga at 3.13 Å", "moved_from_there_Å": 0.44, "s_electrons_gained_in_r²SCAN": 0.16, "initial-state_shift_in_r²SCAN_eV": 0.57, "of_which_the_change_from_the_perfect_film_eV": 0.25, "shift_with_the_hole_eV": {"r²SCAN": -0.26, "LAK": -0.26, "HSE06": -0.32}}, {"line": "In 3d of atom 28", "is": "a metal with a share of the trapped electrons", "neighbours": "O at 2.13, 2.14, 2.35, 2.37 and 2.48 Å; nearest metal In at 2.98 Å", "from_the_defect_Å": 5.54, "in_the_perfect_film": "O at 2.07, 2.10, 2.13, 2.14 and 2.30 Å; nearest metal In at 3.27 Å", "moved_from_there_Å": 0.32, "s_electrons_gained_in_r²SCAN": 0.08, "initial-state_shift_in_r²SCAN_eV": 0.31, "of_which_the_change_from_the_perfect_film_eV": 0.2, "shift_with_the_hole_eV": {"r²SCAN": -0.46, "LAK": -0.51, "HSE06": -0.52}}], "other_atoms_within_4_Å": {"columns": "the atom (and its neighbours), its distance from the defect in Å, its initial-state shift in r²SCAN, and the change in that from the perfect film, in eV", "rows": ["O 146 (Ga2Zn, was InGa2Zn) 1.81 0.20 0.11", "O 141 (InGaZn, was In2GaZn) 2.47 0.05 -0.15", "Ga 49 (4 O) 2.48 0.28 0.07", "O 148 (InGa3, was Ga3) 2.56 0.44 0.17", "Ga 58 (5 O) 2.59 0.20 0.24", "Ga 53 (4 O) 2.63 0.05 0.04", "In 18 (6 O, was 5 O) 2.75 0.38 0.37", "O 97 (In2Ga2) 2.80 0.58 0.20", "In 26 (5 O, was 6 O) 2.89 0.44 0.06", "O 136 (InGaZn) 3.00 0.05 0.23", "O 160 (In3, was In4) 3.14 -0.18 0.06", "O 152 (In2Ga) 3.15 -0.21 0.17", "Ga 57 (5 O) 3.26 0.24 0.22", "O 96 (In2Ga2) 3.28 0.32 -0.28", "O 140 (In3Ga) 3.40 0.23 0.33", "O 122 (Ga2Zn) 3.43 0.64 0.09", "Zn 62 (5 O) 3.63 -0.22 0.12", "O 92 (In2GaZn) 3.97 0.20 0.22"]}, "initial-state_shifts_in_r²SCAN_of_the_cell's_101_O_other_than_a_hydroxyl's": {"mean_change_from_the_perfect_film_of_the_11_within_4_Å_eV": 0.1, "greatest_eV": {"here": 0.74, "at_the_same_sites_in_the_perfect_film": 0.74}, "number_over_+0.8_eV": {"here": 0, "at_the_same_sites_in_the_perfect_film": 0}}, "rough_addition_to_the_shifts_beside_the_defect_if_it_were_alone,_with_no_background_or_free_carriers,_as_a_point_charge_in_the_film's_calculated_static_permittivity_eV": -0.19, "mean_seconds_for_one_hole_on_16_vCPUs,_with_the_last_two_starting_from_r²SCAN's_orbitals": {"the start in PBEsol": 291, "r²SCAN": 445, "LAK": 536, "HSE06": 3324}, "run_times": ["r²SCAN ground state, with core levels and field gradients, in VASP, 2 runs (174 to 175 atoms): 580 to 928 s each on 16 vCPUs (AMD EPYC, Intel Xeon).", "single points with a core hole in r²SCAN, then LAK, then HSE06, in VASP, 3 runs (175 atoms): 3,783 to 5,282 s each on 16 vCPUs (AMD EPYC, Intel Xeon).", "LAK ground state, with core levels and field gradients, in VASP (175 atoms): 1,604 s on 16 vCPUs (Intel Xeon).", "HSE06 ground state, with core levels and field gradients, in VASP (175 atoms): 3,327 s on 16 vCPUs (AMD EPYC)."]}